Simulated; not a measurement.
{"property": "capture of carriers at a defect's level", "host": "zinc-blende GaAs", "formula": "GaAs", "space_group": "F-43m", "defect": "Mg on a site of Ga next to a vacancy of As", "symbol": "Mg_Ga–v_As", "level": "(0/-1)", "series": ["Capture at the levels of Mg_Ga–v_As in zinc-blende GaAs", "Capture at the (0/-1) level of Mg_Ga in zinc-blende GaAs, alone and with a neighbouring defect", "Capture at the (0/-1) level of v_As in zinc-blende GaAs, alone and with a neighbouring defect"], "method": "Every value is calculated by DFT, and not measured, in our plane-wave PAW DFT code. Each is under its method's name: the screened hybrid HSE06; DD-r²SCAN, which is r²SCAN with a share of 1/ε∞ = 0.086 of unscreened exact exchange; the middle-range hybrid HISS; or plain r²SCAN, whose gap is too narrow. The cell has 216 sites, on r²SCAN's lattice, with one mean-value k-point and smooth cutoffs centred on 300 eV (HSE06 and HISS) and 360 eV (DD-r²SCAN and r²SCAN). The defect's runs and the band edges take large frozen cores for As. Each charge's start came from a search of many sites, shapes and spins in r²SCAN and HSE06, on an earlier build. HSE06 relaxed those starts. To find two states that a downhill path joins, one charge's structure is then given the other charge and relaxed. Each method relaxed both states at those spins, and followed each along the line through the minima, with closed shells kept unpolarised. Lower electronic states were searched for at both minima's structures, and not at the other points. The points take a looser SCF tolerance than the default, which moved a test's energy by under 0.2 meV. Where the carrier leaves its orbital on the defect, the difference of the two curves is extended as a straight line. Levels have Kumagai and Oba's correction (Phys. Rev. B 89, 195205), and count from that method's own band edges. The ions beyond the cell are added, as a second vibration that a point charge displaces, to the relaxation energies, Huang–Rhys factors, light, barriers and cross-sections. Cross-sections follow Alkauskas, Yan and Van de Walle (Phys. Rev. B 90, 075202), on each method's anharmonic curves. All take HSE06's electron–phonon coupling with the bands within 26 meV of the edge, uncorrected for the cell's charge, and a point charge's Sommerfeld factor at HSE06's harmonic mean mass. That analysis is by our own code. There is no spin–orbit coupling, dispersion term, vibrational entropy or narrowing of the gap by vibrations.", "lab_check": {"result": "This kind missed most of the marks that were set before it was compared with measurements. Only its levels passed. The figures are HSE06's, mostly for Si, Ge and GaN, and no gate oxide or silicon nitride was checked.", "levels": "Passed in HSE06 and DD-r²SCAN, and missed in the other two. 55 of 57 were found, and missed by 0.13 eV on average (10% of the gap), and by up to 0.67. DD-r²SCAN's missed by 0.13, HISS's by 0.18 and r²SCAN's by 0.28. Differences within a host missed by 0.14 eV, which is 90% of their mean size, though those over 0.2 eV had the right sign in 93% of pairs. The only three in oxides (Ga₂O₃ and ZnO) were all about 0.4 eV too shallow (34 to 71% of their depth). HSE06's gaps of GaN and AlN are 8% too narrow, and the other hybrids' 5 to 16% too wide. Oxides' gaps may be further off.", "relaxation_energies": "Missed. 20 were too large by 0.17 eV on average (53% of the measured mean), as an offset and not a factor, and the other hybrids' were larger still. In GaN about 0.07 eV of that comes from how the measured ones are defined. Changes within a host were good to 28%, and those over 0.1 eV had the right sign in 96% of pairs. Ten phonon energies were 37% too low, largely as they leave out the ions beyond the cell.", "light": "Missed. All 16 energies were too low, by 0.45 eV on average (17%; DD-r²SCAN's missed by 12% and HISS's by 11%) and by up to 1.3 in ZnO, though changes over 0.2 eV within a host all had the right sign. Ten widths in GaN were within 11% on average, but their order was unreliable.", "cross_sections": "Missed badly. 30 of 44 got a value. The 16 that release under three times their relaxation energy were off by a median factor of 10, and by up to 10⁵. The other 14 were off by a median factor of about 6,000, and by up to 10¹⁰ or more, nearly all too low, as were all 7 at attractive centres.", "barriers": "Missed. The cross-sections' own had a value for only 11, which missed by 0.02 eV on average, or as much as their size. Of the 16 classical barriers on the curves, 8 were under 0.1 eV, and the rest were 0.12 to 2.3 eV. So a high barrier or a small cross-section here doesn't show that the real capture is slow."}, "known_error": "A random sample, of 69 levels of 25 defects, was repeated in HSE06 in a cell about twice as large, at one k-point. In gaps over 2 eV the levels moved by 0.3% of the gap on average, the relaxation energies by 1.5% of their mean and the barriers by 5% of theirs. In narrower gaps those were 1.3%, 7% and 27%, the last mostly in a few cases. Cross-sections typically moved under twofold, but at worst by over 10⁵ (in Ge). By the later, fuller set of those repeats, about one in nine distances between the minima, and one in seven Huang–Rhys factors, moved by 10% or more. Searching 26 crossings in all coordinates changed their barriers by about 20% of their mean, and lowered 5 by over 0.1 eV. In a small cell, VASP's HSE06 repeated 172 sums of the two relaxation energies to 0.3% of their mean in the wider gaps, and to 0.5% in the narrower. In one more it ended in another electronic state, and was 55% higher. A barrier that rests on an extended curve is rough. Searching 61 defects again, with three times the random moves, found a lower state at 7 of their 183 stable charges (4%).", "definitions": "Q is the mass-weighted distance along the straight line from the higher charge's minimum (x = 0) to the lower's (x = 1). A charge's relaxation energy is its energy at the other's structure above its own minimum. Its phonon energy is from the cell's curvature along Q about that minimum, and its Huang–Rhys factor counts the phonons in its relaxation. A barrier on the curves is the least classical energy at which the two states meet, with the carrier at its band's edge. Tunnelling or a crossing off the line can make a real activation energy far lower, and a repulsive centre's field adds to it. Marcus's is (released − λ)²/4λ, for the mean relaxation energy λ, where the two are within twofold. A capture is inverted if it releases more than the final charge's relaxation energy. Light's energies are vertical ones, between the level and that band's edge. They're given where they lie in the gap and both charges keep the carrier on the defect, and don't show that it glows. A width is at half height, for a Gaussian. It takes one vibration along the line for all those in the cell, and so is narrower than they would give wherever soft and stiff ones both take part. A cross-section is for direct capture by many phonons alone, into one final structure, and is the coefficient over √(3kT/m), with the density-of-states mass. It leaves out capture through excited or hydrogen-like states, other vibrations, Auger capture and light, so a real one can be far larger. The carrier is taken to be in its band, though many oxides trap holes by themselves. A host's atom between the sites, with an empty site beside it, has sometimes just swung aside by about 1 Å, with its bonds whole. A small v is a vacancy.", "notes_with_values_in_HSE06_unless_they_name_another_method": ["Some of these results are doubtful; see the notes after them."], "band_gap_eV": {"HSE06": 1.35, "DD-r²SCAN": 1.35, "HISS": 1.72, "r²SCAN": 0.96}, "level_above_valence_band_eV": {"HSE06": 1.0, "DD-r²SCAN": 0.95, "HISS": 1.26, "r²SCAN": 0.72}, "distance_between_the_minima_u½Å": {"HSE06": 5.62, "DD-r²SCAN": 5.62, "HISS": 5.18, "r²SCAN": 5.73}, "longest_move_of_an_atom_Å": {"HSE06": 0.58, "DD-r²SCAN": 0.59, "HISS": 0.54, "r²SCAN": 0.6}, "part_of_each_relaxation_energy_from_ions_beyond_the_cell_eV": 0.01, "states": [{"charge": 0, "net_spin_μB": 0, "structure_in_HSE06": "One Mg lies 0.48 Å from a 4-fold site of Ga, with 3 As at 2.58 to 2.61 Å. A 4-fold site of As is empty, 1.98 Å from the Mg.", "relaxation_energy_eV": {"HSE06": 0.37, "DD-r²SCAN": 0.35, "HISS": 0.4, "r²SCAN": 0.3}, "phonon_energy_meV": {"HSE06": 11, "DD-r²SCAN": 11, "HISS": 12, "r²SCAN": 10}, "Huang_Rhys_factor": {"HSE06": 33.0, "DD-r²SCAN": 31.0, "HISS": 33.0, "r²SCAN": 28.0}}, {"charge": -1, "net_spin_μB": 1, "structure_in_HSE06": "One Mg lies 0.62 Å from a 4-fold site of Ga, with 3 As at 2.63 to 2.65 Å and 3 Ga at 3.29 Å. A 4-fold site of As is empty, 1.84 Å from the Mg.", "relaxation_energy_eV": {"HSE06": 0.38, "DD-r²SCAN": 0.36, "HISS": 0.36, "r²SCAN": 0.36}, "phonon_energy_meV": {"HSE06": 12, "DD-r²SCAN": 12, "HISS": 13, "r²SCAN": 12}, "Huang_Rhys_factor": {"HSE06": 31.0, "DD-r²SCAN": 30.0, "HISS": 27.0, "r²SCAN": 31.0}}], "electron_capture": {"reaction": "Mg_Ga–v_As(0) + e⁻ → Mg_Ga–v_As(-1)", "centre": "neutral", "energy_released_eV": {"HSE06": 0.35, "DD-r²SCAN": 0.4, "HISS": 0.46, "r²SCAN": 0.24}, "barrier_rests_on_an_extended_curve_in": "HSE06, DD-r²SCAN, HISS and r²SCAN", "barrier_on_the_curves_eV": {"HSE06": 0.01, "DD-r²SCAN": 0.01, "HISS": 0.0, "r²SCAN": 0.03}, "Marcus's_barrier_eV": {"HSE06": 0.0, "DD-r²SCAN": 0.0, "HISS": 0.0, "r²SCAN": 0.01}, "emitted_light_eV": {"HISS": 0.1}, "absorbed_light_that_frees_the_carrier_eV": {"HSE06": 0.72, "DD-r²SCAN": 0.75, "HISS": 0.86, "r²SCAN": 0.54}, "direct_multiphonon_cross_section_at_300_K_cm²": {"HSE06": 5.3e-16, "DD-r²SCAN": 8.7e-16, "HISS": 8.8e-16, "r²SCAN": 2.2e-16}, "its_range_among_the_hybrids_in_decades": 0.2, "in_HSE06": {"coupling_eV_per_u½Å": 0.004, "coupling_taken_at": "Mg_Ga–v_As(-1)", "Sommerfeld_factor_at_300_K": 1.0, "coefficient_at_300_K_cm³_per_s": 2.5e-08, "cross_section_cm²": {"150 K": 7e-16, "450 K": 4.1e-16}, "its_activation_energy_near_300_K_eV": -0.01}}, "hole_capture": {"reaction": "Mg_Ga–v_As(-1) + h⁺ → Mg_Ga–v_As(0)", "centre": "attractive", "energy_released_eV": {"HSE06": 1.0, "DD-r²SCAN": 0.95, "HISS": 1.26, "r²SCAN": 0.72}, "barrier_rests_on_an_extended_curve_in": "HISS", "barrier_on_the_curves_eV": {"HSE06": 1.42, "DD-r²SCAN": "not found, as the level stops moving", "HISS": 1.89, "r²SCAN": "not found, as the level stops moving"}, "Marcus's_barrier_eV": {"HSE06": 0.26, "DD-r²SCAN": 0.25, "HISS": 0.51, "r²SCAN": 0.11}, "emitted_light_eV": {"HSE06": 0.63, "DD-r²SCAN": 0.6, "HISS": 0.86, "r²SCAN": 0.41}, "its_width_at_0_K_eV": {"HSE06": 0.13, "DD-r²SCAN": 0.12, "HISS": 0.14, "r²SCAN": 0.11}, "absorbed_light_that_frees_the_carrier_eV": {"DD-r²SCAN": 1.31, "HISS": 1.61}, "doubts_on_the_cross_section": "An attractive centre often captures much faster through its hydrogen-like states.", "direct_multiphonon_cross_section_at_300_K_cm²": {"HSE06": 2.3e-24, "HISS": "under 1e-24"}, "in_HSE06": {"coupling_eV_per_u½Å": 0.018, "coupling_taken_at": "Mg_Ga–v_As(-1)", "Sommerfeld_factor_at_300_K": 4.5, "coefficient_at_300_K_cm³_per_s": 3.5e-17, "cross_section_cm²": {"150 K": "under 1e-24", "450 K": 1.4e-22}}}, "agreement_between_methods": {"the_level_lies": {"in the gap's upper half": "HSE06, DD-r²SCAN, HISS and r²SCAN"}, "the_lower_barrier_on_the_curves_is": {"the electron's": "HSE06 and HISS"}, "the_electron's_capture_is": {"not inverted": "HSE06 and r²SCAN", "inverted": "DD-r²SCAN and HISS"}, "the_hole's_capture_is": {"inverted": "HSE06, DD-r²SCAN, HISS and r²SCAN"}, "range_of_λ_among_the_hybrids_as_percent_of_its_mean": 6}, "atoms_in_HSE06": {"orbital_that_takes_the_carrier": "By Löwdin's projections at x = 0.4 and one k-point, which can make like atoms differ, it has 43% on Ga3 (mostly p), and 17% on the half of the atoms that is furthest from the defect.", "bonds_and_near_distances_that_change_most_Å_from_0_to_-1": ["Ga3–Mg1 4.028 → 3.292", "Ga2–Ga3 4.168 → 3.706", "Ga3–Ga1 4.167 → 3.706", "Ga3–As6 2.404 → 2.508", "As7–Ga3 2.406 → 2.484", "Ga3–As8 2.406 → 2.483", "As1–Mg1 2.576 → 2.651", "As8–Ga5 2.484 → 2.449", "As7–Ga4 2.484 → 2.450"], "shortest_distances_between_a_vacancy's_neighbours_Å": ["Ga–Mg 3.35 → 3.29 (4.01 in the perfect crystal)", "Ga–Mg 3.36 → 3.29 (4.01 in the perfect crystal)", "Ga–Ga 3.38 → 3.28 (4.01 in the perfect crystal)", "Ga–Mg 4.03 → 3.29 (4.01 in the perfect crystal)", "Ga–Ga 4.17 → 3.71 (4.01 in the perfect crystal)", "Ga–Ga 4.17 → 3.71 (4.01 in the perfect crystal)"], "columns": "atom | place at x = 0, in Å from the defect's middle | move to x = 1, in Å | moments at x = 0 and 1, in μB | Bader charges likewise", "nearest_atoms": ["Mg1 | 0.54 0.59 -0.59 | 0.02 -0.13 0.13 | 0.00 0.05 | 1.51 1.53", "Ga1 | -1.87 0.64 1.75 | -0.04 -0.04 -0.04 | 0.00 0.06 | 0.41 0.44", "Ga2 | -1.87 -1.75 -0.64 | -0.04 0.03 0.04 | 0.00 0.06 | 0.41 0.45", "As1 | -0.57 2.23 -2.23 | 0.04 -0.07 0.07 | 0.00 0.00 | -1.05 -1.01", "As2 | 2.23 2.19 0.59 | 0.01 -0.01 0.01 | 0.00 0.01 | -1.03 -1.02", "As3 | 2.23 -0.59 -2.19 | 0.01 -0.01 0.01 | 0.00 0.01 | -1.03 -1.02", "Ga3 | 1.11 -2.23 2.23 | -0.26 0.37 -0.37 | 0.00 0.31 | 0.72 0.40", "As4 | -0.55 2.16 3.30 | -0.01 -0.03 -0.02 | 0.00 0.00 | -0.79 -0.79", "As5 | -0.55 -3.30 -2.16 | -0.01 0.02 0.03 | 0.00 0.00 | -0.79 -0.79", "As6 | -0.57 -3.45 3.45 | 0.07 0.09 -0.09 | 0.00 0.03 | -0.81 -0.81", "As7 | 2.33 -0.54 3.44 | -0.01 -0.04 -0.03 | 0.00 0.07 | -0.81 -0.81", "As8 | 2.33 -3.44 0.54 | -0.01 0.03 0.04 | 0.00 0.07 | -0.81 -0.81", "Ga4 | 3.73 -2.02 4.86 | -0.02 0.01 -0.02 | 0.00 0.03 | 0.80 0.81", "Ga5 | 3.74 -4.86 2.02 | -0.02 0.02 -0.01 | 0.00 0.03 | 0.80 0.81"]}, "curves_in_HSE06": {"columns": "x | Q in u½Å | the cell's energy in eV above its own minimum, of Mg_Ga–v_As(0) | of Mg_Ga–v_As(-1). Brackets mark a point that the curve leaves out, as one charge's electrons are changing their state there or before it, and a dash one that wasn't obtained.", "points": ["-2.06 | -11.55 | 2.468 | –", "-1.54 | -8.67 | 1.363 | (1.523)", "-1.03 | -5.78 | 0.575 | (1.012)", "-0.51 | -2.89 | 0.132 | (0.541)", "0.00 | 0.00 | 0.000 | (0.364)", "0.20 | 1.12 | 0.017 | 0.325", "0.40 | 2.25 | 0.064 | 0.189", "0.60 | 3.37 | 0.137 | 0.086", "0.80 | 4.50 | 0.233 | 0.022", "1.00 | 5.62 | 0.351 | 0.000", "1.51 | 8.51 | 0.777 | 0.155", "1.99 | 11.16 | 1.448 | 0.675", "2.34 | 13.14 | (2.320) | 1.485", "2.65 | 14.87 | – | 2.693"]}, "host_crystal": {"primitive_cell_Å": ["2.8340 -2.8341 0.0000", "-2.8340 0.0000 -2.8340", "2.8340 2.8341 0.0000"], "supercell_matrix": [[3, 6, 3], [3, 0, 3], [3, 0, -3]], "nearest_image_Å": 17, "means_over_directions_in_r²SCAN": {"optical_permittivity": 11.67, "static_permittivity": 13.6, "mean_longitudinal_optical_phonon_meV": 36}, "masses_of_one_band_and_valley_in_HSE06": {"electron": {"density_of_states": 0.061, "harmonic_mean": 0.061}, "hole": {"density_of_states": 0.58, "harmonic_mean": 0.13}}}, "notes_on_the_results": {"notes_with_values_in_HSE06_unless_they_name_another_method": ["In HSE06, DD-r²SCAN, HISS and r²SCAN the carrier changes its orbital on the defect between the minima. The curves keep to one orbital, so barriers beyond that change are less sure.", "In DD-r²SCAN and r²SCAN the level stops moving along the line before it reaches the valence band. An excited state, which an extended curve may follow, or other motions could still take it there, so this doesn't show that holes are captured slowly.", "In r²SCAN an atom moves by over 0.6 Å, so one straight vibration describes the change only roughly.", "In this host bonds that should be equal can come out slightly unequal. "]}, "run_times": ["HSE06 relaxation and search for lower electronic states in our DFT code, 3 runs (215 atoms): 26 to 30 s each on one H100.", "HSE06 in our DFT code: both charges' relaxations, the points of both curves, and the searches for lower electronic states (215 atoms): 277 s on one H100.", "HSE06 relaxation of the perfect supercell, and band edges in the primitive cell, in our DFT code (216 atoms): 13 s on one H200.", "HSE06 electron–phonon couplings with the band edges in our DFT code (215 atoms): 177 s on one H100.", "DD-r²SCAN in our DFT code: both charges' relaxations, the points of both curves, and the searches for lower electronic states (215 atoms): 403 s on one H100.", "DD-r²SCAN relaxation of the perfect supercell, and band edges in the primitive cell, in our DFT code (216 atoms): 17 s on one H100.", "HISS in our DFT code: both charges' relaxations, the points of both curves, and the searches for lower electronic states (215 atoms): 321 s on one H100.", "HISS relaxation of the perfect supercell, and band edges in the primitive cell, in our DFT code (216 atoms): 24 s on one H100.", "r²SCAN in our DFT code: both charges' relaxations, the points of both curves, and the searches for lower electronic states (215 atoms): 2,357 s on 32 vCPUs (AMD EPYC 9755).", "r²SCAN relaxation of the perfect supercell, and band edges in the primitive cell, in our DFT code (216 atoms): 34 s on 32 vCPUs (AMD EPYC)."]}